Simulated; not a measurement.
{"formula": "InAs", "space_group": "P6_3mc", "property": "relaxed structure and formation energy", "method": {"name": "r²SCAN+rVV10", "program": "dft", "known_error": "On compounds with a large volume per atom in our tests, it missed measured formation enthalpies by 0.06 eV per atom and volumes by 1.7% on average. Its competing phases and elements may have used any of our builds. Put on one zero, their energies agreed within 0.13 meV per atom in nine of ten, but about one magnetic run in fifty ended in another state."}, "notes": ["A learned potential took the relaxation's first steps, and DFT finished it. No distortion of lower symmetry was looked for, except any that an order of spins or orbitals brings, so the crystal may be unstable against one.", "The hull is built from a list of measured and predicted phases of these elements, in the same method. Most of those were relaxed by a learned potential and then loosely by DFT, which in a few left the potential's cell as it was.", "The formation energy is relative to fcc In and grey As.", "The relaxed crystal is itself among the listed phases, one from the Materials Project."], "caution": "Some of these results are doubtful; see the notes after them.", "values": {"formation_energy_eV_per_atom": -0.353, "energy_above_hull_meV_per_atom": 7, "cohesive_energy_eV_per_atom": 3.21, "band_gap_eV": 0.18, "gap_is_direct": true, "least_direct_gap_eV": 0.18, "density_g_per_cm3": 5.6, "volume_Å3_per_atom": 28.12, "magnetic_order": "none", "dimensions_of_bonding": 3, "is_polar": true, "nearest_neighbours_Å": {"In–As": 2.63}, "neighbours": {"In": "4 As (3 at 2.63 and 1 at 2.64 Å) [InAs₄ tetrahedron]", "As": "4 In (3 at 2.63 and 1 at 2.64 Å)"}, "lowest_mixture_of_other_formulas": [{"formula": "InAs3", "space_group": "R-3m", "share_of_atoms": 0.667, "formation_energy_eV_per_atom": -0.13, "structure_is_by_analogy": true}, {"formula": "In", "share_of_atoms": 0.333}], "energy_above_that_mixture_meV_per_atom": -267}, "measured": ["Measured on InAs (wurtzite, P63mc): band gap 0.44 eV (nanostructure, 300 K, polarized photocurrent spectroscopy).", "Measured on InAs (wurtzite, P63mc): band gap 0.48 eV (nanostructure, 10 K, polarized photocurrent spectroscopy).", "Measured on InAs (F-43m): cohesive energy 3.1 eV per atom (298 K).", "Measured on InAs (F-43m): cohesive energy 2.82 eV per atom (enthalpy of atomisation).", "Measured on InAs (zinc blende, F-43m): cohesive energy 549 kJ/mol, or 2.85 eV per atom.", "Measured on InAs (zincblende, F-43m): density 5.7 g/cm³ (298 K).", "Measured on InAs (F-43m): density 5.67 g/cm³.", "Measured on InAs (F-43m): density 5.68 g/cm³ (300 K).", "Measured on InAs (F-43m): formation enthalpy -58.6 kJ/mol (298 K).", "Measured on InAs (zincblende, F-43m): formation enthalpy -57.7 kJ/mol (300 K).", "Measured on InAs (F-43m): volume 27.79 Å³/atom (diffraction)."], "structure": {"cell": {"a": 4.291, "c": 7.054}, "sites": [["In", "2b", "1/3", "2/3", 0], ["As", "2b", "1/3", "2/3", 0.3743]], "relaxed_in": "r²SCAN+rVV10", "before_relaxation": {"source": "a calculated one from the Open Quantum Materials Database", "space_group": "P6_3mc", "cell": {"a": 4.351, "c": 7.131}, "sites": [["In", "2b", "1/3", "2/3", 0], ["As", "2b", "1/3", "2/3", 0.3754]]}}, "notes_on_the_results": {"notes": ["With a gap as narrow as this crystal's, r²SCAN+rVV10 can put the wrong valley lowest, as it does in Ge.", "Through its 4 As, In shares corners with 12 In (In–As–In 109 to 110°).", "The crystal lies 7 meV per atom above another structure of this formula, a measured one (COD 1537448) in space group F-43m. That structure has a formation energy of −0.360 eV per atom and 28.1 Å³ per atom, and is listed with 2 atoms in its primitive cell. On its own mesh of k-points, that structure's gap is 0.1 eV in r²SCAN+rVV10 (a full calculation, which looks between those k-points, may find it up to 1 eV narrower, or closed).", "No moments survive from a start with parallel spins.", "The band gap is direct, at Γ.", "In r²SCAN+rVV10, a gap as narrow as this crystal's is often half the real one, or less."]}, "run_times": {"relaxation_and_ground_state": ["r²SCAN+rVV10 single point, 4 runs (4 atoms): from 6 s (144 k-points, light settings) to 13 s (108 k-points, spin-polarised) on 4 vCPUs, summing to 39 s.", "r²SCAN+rVV10 relaxation (4 atoms, 196 k-points, 4 steps): 13 s on 4 vCPUs (AMD EPYC).", "r²SCAN+rVV10 single point with band energies, 2 runs (4 atoms, 245 k-points): 6 s (bands at 3 k-points) and 14 s (bands at 112 k-points) on 4 vCPUs.", "Together these used 4.8 vCPU-minutes."]}}